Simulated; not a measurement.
{"formula": "Co4AuGa5", "space_group": "P4/mmm", "property": "magnetic moments under pressure", "method": {"name": "r²SCAN, from cells of slightly less and more volume with the shape and atoms relaxed, at 0 K", "program": "dft", "known_error": "In our tests of r²SCAN on three strongly magnetic metals, the net moment's fall with pressure was within 12% of the measured one in two of them, but three times too small in YFe₂, and in 29 crystals whose d ln m/d ln V was 1 or more, another meta-GGA found no magnetic order in half, and typically differed by a factor of two in the rest."}, "notes": ["The values leave out spin–orbit coupling.", "The remaining notes are on the crystal's structure and ground state.", "r²SCAN puts the magnetic metals Cr, Fe and Co too low in energy beside many of their compounds, so one that has been made can seem unstable, most of all where that element is among its competing phases.", "r²SCAN can give a metal moments that are too large, or that the real one lacks, and can choose the wrong order."], "caution": "Some of these results are doubtful; see the notes after them.", "values": {"log_moment_slope_with_log_volume": 1.95, "hydrostatic_bulk_modulus_GPa": 161}, "structure": {"cell": {"a": 2.878, "c": 15.294}, "sites": [["Co", "2g", 0, 0, 0.2221], ["Co", "2g", 0, 0, 0.4082], ["Au", "1a", 0, 0, 0], ["Ga", "1d", 0.5, 0.5, 0.5], ["Ga", "2h", 0.5, 0.5, 0.1319], ["Ga", "2h", 0.5, 0.5, 0.3161]], "relaxed_in": "r²SCAN", "starting_structure": "a calculated one from the Alexandria database"}, "ground_state": {"method": "r²SCAN", "program": "dft", "energy_above_hull_meV_per_atom": 61, "magnetic_order": "antiferromagnetic"}, "notes_on_the_results": {"notes": ["With 2% less and more volume (steps of 0.02 in ln V), and the shape and atoms relaxed, in the same magnetic order, the pressure changes by +3.39 and −3.03 GPa, which is a bulk modulus of 161 GPa. Each 1% of volume changes a by 0.31% and c by 0.38%.", "The integral of the spin density's size, which is 0.37 μB per atom, changes by −3.84% when squeezed and by +3.94% when stretched, so d ln m/d ln V is 1.95.", "In this method a strain lowers the structure's energy, so it is mechanically unstable, and these results are for it with its symmetry kept."]}, "run_times": {"this_property": ["r²SCAN relaxation in a fixed cell, 7 runs (10 atoms, 676 k-points, spin-polarised, 3 steps): 22 to 75 s each on 16 vCPUs, summing to 5.6 min."]}}